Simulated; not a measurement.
{"formula": "CoAl", "space_group": "Pm-3m", "property": "the elastic constants, and the bulk, shear and Young's moduli", "method": {"name": "small strains, starting from the crystal as relaxed in PBE+D3", "program": "our DFT code", "run_in": "PBE+D3", "as_run": ["Our DFT code strained the relaxed crystal, in PBE+D3."], "in_general": "The cell is strained slightly along each independent direction, its atoms are relaxed, and the elastic constants are read from the stresses, in the ground state's own method and magnetic order. The moduli are Hill's means for a dense polycrystal at 0 K. They say how a perfect crystal gives at first, and nothing of when it yields or breaks. Our DFT code, VASP or ABINIT gives the forces and stresses, and our own scripts fit the constants to them. Outside our DFT code they also relax the atoms, and they correct VASP's stress for its cutoff."}, "notes": ["Our DFT code strained the relaxed crystal, in PBE+D3."], "structure": {"cell": {"a": 2.819}, "sites": [["Co", "1a", 0, 0, 0], ["Al", "1b", 0.5, 0.5, 0.5]], "relaxed_in": "PBE+D3", "starting_structure": "a calculated one from the Open Quantum Materials Database"}, "values": {"bulk_modulus_in_GPa": 195, "shear_modulus_in_GPa": 132, "Young's_modulus_in_GPa": 324}, "notes_on_the_results": {"notes": ["Elastic constants in GPa (atoms relaxed under strains of about 2%): C₁₁ = 331, C₁₂ = 128, C₄₄ = 158.", "A polycrystal, by Hill's mean: bulk modulus 195 GPa, shear modulus 132 GPa, Young's modulus 324 GPa, Poisson's ratio 0.22."]}, "run_times": {"this_calculation": ["Our DFT code, PBE+D3 relaxation in a fixed cell for the elastic constants, 2 runs (2 atoms, 29×29×29 k-mesh, 1 step): 8 to 13 s each on 16 vCPUs."]}}